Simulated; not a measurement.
{"material": "amorphous SiO₂/largely crystalline HfO₂ with an oxide layer of 75% Rb and 25% Y", "family": "dipole layers between amorphous silica and largely crystalline hafnia", "design": {"dopant": "Rb", "codopant": "Y", "share": 25}, "added_cations_1e14_per_cm2": {"Rb": 5.44, "Y": 1.81}, "method": "Learned potentials made this structure. NEP89 quenched the two films, and PET-MAD relaxed them, and then, with every mass set to 25 u, melted the middle of the stack at 5000 K, held it at 3200 K for 4.5 ps, cooled it to 1400 K in 9 ps and then to 100 K, and relaxed it. r²SCAN at 500 eV (PAW, Γ point, dipole correction) then relaxed it for up to 12 steps, towards 0.12 eV/Å. Atoms tagged 0 stayed where the potentials put them, and those tagged 2 moved as one body. The undoped stacks' and crystalline oxides' values were calculated beforehand in the DFT code, with the same PAW files. A threshold shift is the vacuum step of a blank, which is the same stack with a layer of HfO₂, less this stack's.", "check_against_measurements": "This method missed its check: for six elements, differences between mean shifts were 0.32 V off, where 0.25 was allowed and predicting no change gives 0.44. That supports a large change's direction, and not its size. The other quantities are unchecked. No measured shift was compared for Rb. Measured with Y alone, in other stacks: −0.14 V for 0.1 nm of its oxide, and −0.22 V for 0.7 nm (Zheng et al., IEEE Transactions on Electron Devices, 2022).", "limits": "There is no silicon channel, gate metal or fixed charge, and the layer was put at the interface by hand. The potentials have no explicit long-range electrostatics. PET-MAD's energies favour large dipoles more than r²SCAN's do, so it probably exaggerates differences between layers. The slab's free faces can set its gap. The melt's height is fixed by an assumed volume for each oxide, which the added thickness mostly repeats.", "note": "This is one small glass. Its step scatters from glass to glass by 0.6 to 1.2 V, depending on the layer, so only the mean of many is a prediction. A state's shares are as the DFT code divides it among the atoms, and another division would give other shares.", "zero_of_the_shifts": "The blank only adds HfO₂ to HfO₂, which should shift nothing, yet its vacuum step lies 0.26 ± 0.05 V from that of the stack with no layer, for an unknown cause. So the zero of these shifts is unsure by about that much, and those from the blank were mostly more negative than the measured ones.", "threshold_shift_of_all_cells_V": {"mean": -1.668, "standard_error": 0.107, "cells": 122, "mean_from_the_stack_with_no_layer": -1.406}, "r2SCAN": {"vacuum_step_hafnia_less_silica_eV": 0.905, "slab_gap_eV": 3.422, "highest_filled_state_shares": {"O": 0.94, "Si": 0.0, "Hf": 0.05, "Rb": 0.0, "Y": 0.0}, "lowest_empty_state_shares": {"O": 0.71, "Si": 0.2, "Hf": 0.0, "Rb": 0.09, "Y": 0.0}, "threshold_shift_V": -2.85, "largest_force_left_eV_per_angstrom": 0.1, "dopants": {"Rb": {"effective_coordination_number": 5.04, "oxygen_bond_angstrom": 2.889, "share_of_its_oxygens_on_Si": 0.7, "share_of_its_oxygens_on_Hf": 0.3}, "Y": {"effective_coordination_number": 4.56, "oxygen_bond_angstrom": 2.205, "share_of_its_oxygens_on_Si": 0.2, "share_of_its_oxygens_on_Hf": 0.8}}, "Si_O_Si_bridges": 47, "oxygens_on_one_Si": 3, "O_O_bonds": 0}, "structure_from_the_learned_potentials": {"cell_angstrom": [10.5, 10.5, 30.0], "elements": "O O O O O Si Si O Si Si Si Si O O O O O O Si O O O Si O Si Si O Si Si O O O O O O Si O O O O Si O O O O Si Si Si O O O Si Si Si O O O O O O O Si O O O Si O O Si Si O O Hf Hf O Hf Hf O Hf O O O O O Hf O O O O Hf O O Hf Hf Hf Hf Hf O Hf O O Hf Hf O O O O O O O O Hf O O Hf O Hf O O O O O Hf O O Hf O O O O O Hf O O O O Hf O Hf O O O Hf O Rb O Rb O Y Rb Rb O Rb Y O Rb O O", "tags": "11100010101011010011110001001100010111001110101101010011110111000111000021212112221112111112212111112221211122222222222121111112212221112112122211111111111111", "positions_angstrom": [[7.459, 0.613, 10.144], [1.139, 8.001, 9.724], [9.732, 8.696, 12.945], [3.056, 2.138, 5.572], [9.836, 2.84, 7.864], [6.588, 8.017, 8.821], [9.424, 7.17, 12.46], [6.633, 6.939, 7.617], [2.718, 8.244, 9.542], [5.746, 5.693, 7.129], [5.706, 3.094, 11.787], [9.728, 3.36, 6.31], [9.527, 9.632, 10.606], [3.024, 2.581, 14.681], [7.892, 8.933, 8.666], [2.636, 0.451, 11.171], [4.562, 0.267, 6.739], [6.863, 2.815, 7.804], [6.533, 7.639, 11.922], [1.731, 2.677, 12.23], [6.123, 1.628, 12.416], [6.519, 7.327, 10.304], [1.737, 2.535, 6.405], [1.404, 1.349, 7.481], [3.181, 6.99, 6.984], [0.623, 6.541, 10.144], [0.522, 5.616, 8.813], [4.098, 9.515, 7.605], [9.532, 10.114, 12.146], [3.941, 9.578, 13.094], [2.936, 9.624, 8.757], [5.341, 8.984, 8.495], [10.031, 4.957, 6.435], [0.347, 0.532, 12.411], [1.696, 6.51, 6.583], [1.344, 1.353, 11.406], [3.478, 8.434, 10.929], [2.516, 7.341, 13.341], [3.284, 7.019, 8.619], [5.412, 4.876, 8.49], [3.842, 9.937, 11.505], [0.572, 1.71, 9.996], [6.832, 4.151, 12.058], [1.871, 3.975, 7.174], [4.248, 3.479, 12.445], [6.883, 3.196, 6.21], [1.624, 6.078, 12.889], [2.865, 3.296, 13.279], [3.531, 8.483, 6.483], [2.218, 4.777, 13.58], [0.426, 2.668, 5.449], [3.998, 8.006, 13.585], [5.512, 3.273, 8.604], [0.095, 1.511, 8.437], [9.687, 6.754, 10.879], [7.833, 6.882, 12.631], [1.615, 5.904, 11.254], [0.016, 6.273, 13.287], [6.562, 4.777, 6.08], [5.185, 10.48, 10.879], [6.804, 9.206, 12.166], [8.545, 10.163, 9.443], [9.449, 0.382, 8.339], [4.343, 6.039, 6.404], [8.344, 2.953, 5.602], [6.702, 0.313, 11.604], [5.504, 2.886, 10.145], [5.188, 7.21, 12.722], [0.892, 5.282, 7.275], [4.426, 1.811, 6.362], [4.299, 2.592, 7.786], [5.72, 2.302, 5.514], [7.393, 1.778, 24.121], [0.318, 2.932, 20.334], [2.14, 0.635, 24.54], [0.306, 8.264, 20.391], [3.892, 1.785, 24.12], [5.575, 9.21, 20.883], [9.126, 0.325, 18.926], [2.137, 5.888, 24.548], [0.39, 3.038, 22.541], [9.14, 8.328, 24.489], [6.614, 6.584, 19.822], [4.066, 6.477, 19.351], [3.889, 2.734, 20.451], [5.645, 0.634, 24.543], [1.855, 6.983, 20.276], [3.792, 3.905, 18.657], [0.58, 4.239, 18.86], [7.435, 2.877, 20.452], [0.357, 1.491, 18.762], [0.387, 5.564, 22.733], [3.888, 7.038, 24.118], [2.013, 0.328, 18.958], [9.14, 9.696, 23.011], [5.655, 5.192, 18.891], [7.621, 8.1, 20.39], [5.599, 4.127, 20.816], [7.504, 2.475, 17.025], [9.311, 7.129, 19.905], [9.138, 5.886, 24.551], [0.389, 1.781, 24.121], [5.641, 9.699, 23.015], [5.627, 1.547, 20.861], [5.64, 5.89, 24.547], [2.189, 9.495, 20.803], [4.045, 1.291, 18.9], [2.109, 1.725, 20.5], [7.392, 0.313, 22.723], [5.639, 3.077, 24.495], [9.141, 3.073, 24.503], [2.139, 9.702, 23.011], [2.137, 8.329, 24.484], [0.389, 8.29, 22.531], [7.39, 7.035, 24.12], [0.389, 0.316, 22.725], [9.14, 4.445, 23.028], [7.399, 3.036, 22.542], [5.636, 8.331, 24.49], [2.41, 0.622, 17.05], [3.891, 8.29, 22.532], [7.229, 3.874, 18.596], [2.21, 5.333, 19.078], [0.354, 9.452, 18.755], [9.183, 9.548, 20.898], [5.658, 0.141, 19.415], [5.723, 1.948, 16.39], [7.395, 8.285, 22.533], [3.889, 5.563, 22.735], [3.998, 9.164, 18.742], [3.893, 0.316, 22.727], [5.64, 4.451, 23.025], [2.142, 3.076, 24.495], [7.203, 1.39, 18.943], [9.112, 1.677, 20.465], [8.202, 3.695, 15.763], [0.388, 7.037, 24.117], [5.476, 5.94, 17.093], [3.699, 8.108, 20.44], [9.139, 0.63, 24.541], [9.083, 4.109, 20.935], [7.392, 5.562, 22.734], [2.137, 4.449, 23.024], [3.892, 3.038, 22.538], [9.293, 5.747, 17.427], [8.752, 0.865, 16.993], [9.143, 3.203, 13.363], [8.275, 0.509, 12.558], [3.934, 7.416, 17.154], [6.028, 5.034, 14.598], [8.198, 4.626, 9.794], [4.398, 8.014, 15.112], [6.429, 10.174, 14.981], [3.669, 2.306, 16.794], [7.372, 9.401, 18.885], [0.467, 0.034, 15.427], [2.172, 6.282, 17.337], [2.263, 4.211, 20.92]]}, "structure_after_r2SCAN": {"cell_angstrom": [10.5, 10.5, 30.0], "elements": "O O O O O Si Si O Si Si Si Si O O O O O O Si O O O Si O Si Si O Si Si O O O O O O Si O O O O Si O O O O Si Si Si O O O Si Si Si O O O O O O O Si O O O Si O O Si Si O O Hf Hf O Hf Hf O Hf O O O O O Hf O O O O Hf O O Hf Hf Hf Hf Hf O Hf O O Hf Hf O O O O O O O O Hf O O Hf O Hf O O O O O Hf O O Hf O O O O O Hf O O O O Hf O Hf O O O Hf O Rb O Rb O Y Rb Rb O Rb Y O Rb O O", "tags": "11100010101011010011110001001100010111001110101101010011110111000111000021212112221112111112212111112221211122222222222121111112212221112112122211111111111111", "positions_angstrom": [[7.45, 0.603, 10.145], [1.151, 7.996, 9.734], [9.739, 8.672, 12.933], [3.056, 2.138, 5.572], [9.836, 2.84, 7.864], [6.588, 8.017, 8.821], [9.43, 7.148, 12.451], [6.633, 6.939, 7.617], [2.727, 8.244, 9.548], [5.746, 5.693, 7.129], [5.704, 3.082, 11.785], [9.728, 3.36, 6.31], [9.532, 9.629, 10.601], [2.991, 2.5, 14.653], [7.892, 8.933, 8.666], [2.623, 0.394, 11.198], [4.562, 0.267, 6.739], [6.863, 2.815, 7.804], [6.536, 7.607, 11.916], [1.745, 2.668, 12.188], [6.137, 1.627, 12.403], [6.519, 7.302, 10.29], [1.737, 2.535, 6.405], [1.404, 1.349, 7.481], [3.181, 6.99, 6.984], [0.635, 6.533, 10.149], [0.522, 5.616, 8.813], [4.098, 9.515, 7.605], [9.533, 10.096, 12.148], [3.958, 9.518, 13.119], [2.936, 9.624, 8.757], [5.341, 8.984, 8.495], [10.031, 4.957, 6.435], [0.334, 0.53, 12.413], [1.696, 6.51, 6.583], [1.347, 1.327, 11.409], [3.502, 8.414, 10.92], [2.522, 7.307, 13.308], [3.284, 7.019, 8.619], [5.412, 4.876, 8.49], [3.849, 9.903, 11.542], [0.581, 1.688, 9.991], [6.833, 4.146, 12.026], [1.871, 3.975, 7.174], [4.251, 3.455, 12.45], [6.883, 3.196, 6.21], [1.632, 6.039, 12.882], [2.862, 3.254, 13.276], [3.531, 8.483, 6.483], [2.217, 4.738, 13.571], [0.426, 2.668, 5.449], [4.009, 7.942, 13.604], [5.512, 3.273, 8.604], [0.095, 1.511, 8.437], [9.693, 6.751, 10.867], [7.843, 6.854, 12.618], [1.62, 5.869, 11.241], [0.021, 6.241, 13.267], [6.562, 4.777, 6.08], [5.179, 10.471, 10.909], [6.808, 9.172, 12.14], [8.543, 10.162, 9.447], [9.449, 0.382, 8.339], [4.343, 6.039, 6.404], [8.344, 2.953, 5.602], [6.708, 0.297, 11.621], [5.489, 2.879, 10.138], [5.194, 7.167, 12.707], [0.892, 5.282, 7.275], [4.426, 1.811, 6.362], [4.299, 2.592, 7.786], [5.72, 2.302, 5.514], [7.304, 1.532, 24.101], [0.238, 2.701, 20.312], [2.051, 0.388, 24.52], [0.224, 8.042, 20.375], [3.804, 1.539, 24.1], [5.486, 8.966, 20.856], [9.04, 0.091, 18.93], [2.048, 5.642, 24.528], [0.301, 2.792, 22.522], [9.051, 8.082, 24.469], [6.559, 6.359, 19.758], [3.992, 6.253, 19.345], [3.807, 2.509, 20.437], [5.556, 0.388, 24.523], [1.767, 6.761, 20.246], [3.71, 3.683, 18.624], [0.513, 4.003, 18.83], [7.363, 2.653, 20.443], [0.264, 1.262, 18.738], [0.299, 5.317, 22.713], [3.799, 6.792, 24.098], [1.932, 0.107, 18.935], [9.052, 9.45, 22.991], [5.568, 4.962, 18.877], [7.532, 7.873, 20.375], [5.509, 3.895, 20.78], [7.43, 2.262, 17.022], [9.227, 6.912, 19.906], [9.049, 5.64, 24.531], [0.301, 1.535, 24.101], [5.553, 9.453, 22.995], [5.54, 1.301, 20.859], [5.551, 5.644, 24.527], [2.102, 9.27, 20.772], [3.979, 1.076, 18.875], [2.031, 1.489, 20.471], [7.304, 0.067, 22.703], [5.551, 2.83, 24.475], [9.052, 2.827, 24.483], [2.05, 9.456, 22.992], [2.048, 8.083, 24.464], [0.3, 8.043, 22.511], [7.302, 6.789, 24.1], [0.3, 0.07, 22.705], [9.051, 4.199, 23.008], [7.311, 2.79, 22.522], [5.548, 8.084, 24.47], [2.335, 0.445, 17.02], [3.802, 8.044, 22.512], [7.145, 3.655, 18.572], [2.131, 5.111, 19.06], [0.278, 9.228, 18.721], [9.095, 9.326, 20.86], [5.575, -0.074, 19.417], [5.66, 1.749, 16.357], [7.306, 8.039, 22.513], [3.8, 5.316, 22.715], [3.904, 8.945, 18.718], [3.805, 0.07, 22.707], [5.551, 4.204, 23.005], [2.053, 2.83, 24.475], [7.122, 1.176, 18.928], [9.03, 1.442, 20.452], [8.151, 3.49, 15.768], [0.3, 6.791, 24.097], [5.382, 5.71, 17.07], [3.61, 7.888, 20.425], [9.05, 0.383, 24.521], [8.998, 3.874, 20.896], [7.303, 5.316, 22.714], [2.048, 4.203, 23.004], [3.803, 2.792, 22.518], [9.173, 5.52, 17.529], [8.64, 0.629, 16.969], [9.158, 3.163, 13.419], [8.264, 0.474, 12.553], [3.863, 7.203, 17.159], [6.025, 4.907, 14.626], [8.203, 4.604, 9.834], [4.398, 7.893, 15.126], [6.504, 9.954, 15.083], [3.61, 2.12, 16.798], [7.28, 9.174, 18.862], [0.338, -0.05, 15.487], [2.101, 6.088, 17.329], [2.185, 3.977, 20.886]]}, "run_times": ["melt and quench of 2 cells with the learned potential PET-MAD, 64 runs (158 atoms): 3,027 to 5,849 s each on 4 vCPUs (AMD EPYC).", "r²SCAN relaxation, 123 runs (158 atoms): 144 to 1,060 s each on 16 vCPUs (AMD EPYC, Intel Xeon).", "HSE06 single point, 4 runs (158 atoms): 428 to 952 s each on 16 vCPUs (AMD EPYC, Intel Xeon)."]}